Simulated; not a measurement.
{"formula": "CuSnF6", "space_group": "P-1", "property": "surface energy and band edges", "of": {"face": "(0 1 0)", "termination": "F, with 2 F at 1.31 Å beneath it as cut"}, "method": {"name": "r²SCAN on a slab, with HSE06 for the band edges that are marked so", "program": "dft", "known_error": "Magnets with a gap are untested, and on ten faces of other crystals ionisation energies were on average 0.8 eV too low in r²SCAN and 0.4 eV off in HSE06, and up to 1.7 and 1.1 too low."}, "notes": ["The slab was started in the crystal's magnetic order, and no other was tried at the face.", "The moments are sizes, for each element's outermost atoms, however deep those lie. Each is within a sphere whose radius is about 0.4 of its atom's shortest bond, so a change in that bond at the face changes the value by that alone.", "The cut breaks 7.4 Cu–F (2.21 Å) bonds per nm², for the two new faces together.", "The slab's atoms weren't shaken in DFT, so any distortion that orders the orbitals at the face may have been missed. In our tests with a U on six faces whose ions have a choice of orbitals, shaking lowered two surface energies, by 12 and 23%.", "The slab is bare and stoichiometric. A learned potential (PET-OMat) chose its cut and starting positions, from which r²SCAN relaxed it, with its middle held. A reconstruction may have been missed.", "The values leave out spin–orbit coupling.", "The remaining notes are on the crystal's structure and ground state.", "r²SCAN can choose the wrong magnetic order, or give one to a crystal that really has none."], "caution": "The crystal's structure or ground state is in some doubt; see the notes after the results.", "structure": {"cell": {"a": 5.024, "b": 5.081, "c": 5.405, "alpha": 63.18, "beta": 89.67, "gamma": 62.09}, "sites": [["Cu", "1a", 0, 0, 0], ["Sn", "1f", 0.5, 0, 0.5], ["F", "2i", 0.1216, 0.1245, 0.2482], ["F", "2i", 0.2431, 0.1372, 0.7515], ["F", "2i", 0.4059, 0.4702, 0.2645]], "relaxed_in": "r²SCAN", "starting_structure": "a calculated one from the Materials Project", "slab": {"atoms": 80, "thickness_A": 19.3, "surface_cell": {"a": 7.36, "b": 7.4, "gamma": 94.2}}}, "values": {"surface_energy_J_per_m2": 0.25, "ionisation_energy_eV": 8.48, "electron_affinity_eV": 7.27, "ionisation_energy_hse06_eV": 10.46, "electron_affinity_hse06_eV": 5.8, "gap_at_face_eV": 1.21, "tensile_surface_stress_averaged_over_directions_N_per_m": 0.2, "outer_atoms_move_out_from_slab_middle_A": {"F": -0.01}, "moment_within_spheres_of_topmost_atoms_μB": {"Cu": 0.79}, "their_moment_within_spheres_in_the_crystal_μB": {"Cu": 0.8}}, "ground_state": {"method": "r²SCAN", "program": "dft", "energy_above_hull_meV_per_atom": 0, "magnetic_order": "antiferromagnetic", "kind_of_order_is_decided_in_this_method": false}, "notes_on_the_results": {"notes": ["The remaining notes are on the crystal's structure and ground state.", "The crystal's relaxation began in space group R-3 with 8 atoms in the primitive cell, and didn't keep that symmetry.", "The magnetic order is undecided, since the lowest states are too close to rank with confidence.", "Without a U, the gap in r²SCAN of a compound with moments on an open d shell can be several times too narrow."]}, "run_times": {"this_property": ["The learned potential PET-OMat, first guess at the structure, which DFT may not use (16 atoms): 10 s on 4 vCPUs (AMD EPYC).", "The learned potential PET-OMat, screening and relaxations of candidate slabs, 5 runs: from 9 s (at most 96 atoms) to 7.6 min (at most 96 atoms, 13 faces) on 16 vCPUs (AMD EPYC), summing to 20 min.", "r²SCAN relaxation in a fixed cell, 8 runs (spin-polarised, cell with vacuum): from 49 s (32 atoms, 12 k-points, 7 steps) to 30 min (176 atoms, 6 k-points, 13 steps) on 16 vCPUs (AMD EPYC), summing to 54 min.", "r²SCAN single point, 14 runs (spin-polarised): from 11 s (16 atoms, 63 k-points) to 9.4 min (176 atoms, 9 k-points, cell with vacuum) on 16 vCPUs (AMD EPYC), summing to 29 min.", "r²SCAN single point with band energies, 4 runs (spin-polarised, cell with vacuum): from 2.1 min (80 atoms, 9 k-points, bands at 20 k-points) to 17 min (176 atoms, 9 k-points, bands at 14 k-points) on 16 vCPUs (AMD EPYC), summing to 31 min.", "r²SCAN single point with band energies (16 atoms, 32 k-points, bands at 1 k-point, spin-polarised): 16 s on 4 vCPUs (AMD EPYC).", "HSE06 single point with band energies (16 atoms, 32 k-points, bands at 2 k-points, spin-polarised): 66 s on 16 vCPUs (AMD EPYC).", "HSE06 single point, 3 runs (spin-polarised, cell with vacuum): from 1.9 min (48 atoms, 4 k-points) to 15 min (112 atoms, 4 k-points) on 16 vCPUs (AMD EPYC), summing to 19 min.", "Together these used 41 vCPU-hours.", "These runs were for 4 cuts of its faces together."]}}